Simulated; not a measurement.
{"formula": "Nb5V", "space_group": "Cmmm", "property": "relaxed structure and formation energy", "method": {"name": "r²SCAN", "program": "dft", "known_error": "On magnetic metals in our tests, it missed measured formation enthalpies by 0.08 eV per atom and volumes by 2% on average. Its competing phases and elements may have used any of our builds. Put on one zero, their energies agreed within 0.13 meV per atom in nine of ten, but about one magnetic run in fifty ended in another state."}, "notes": ["A learned potential took the relaxation's first steps, and DFT finished it. No distortion of lower symmetry was looked for, except any that an order of spins or orbitals brings, so the crystal may be unstable against one.", "The hull is built from a list of measured and predicted phases of these elements, in the same method. Most of those were relaxed by a learned potential and then loosely by DFT, which in a few left the potential's cell as it was.", "In our tests the cohesive energies of 22 transition metals missed by 0.4 eV per atom on average, and a compound carries its elements' errors in proportion.", "The states at the Fermi level are averaged over about 0.1 eV.", "A label such as Nb1 counts that element's sites, in the structure's order.", "The formation energy is relative to bcc Nb and bcc V.", "r²SCAN can give a metal moments that are too large, or that the real one lacks, and can choose the wrong order."], "structure": {"cell": {"a": 4.593, "b": 13.947, "c": 3.273}, "sites": [["Nb", "2a", 0, 0, 0], ["Nb", "4i", 0, 0.3364, 0], ["Nb", "4j", 0, 0.1639, 0.5], ["V", "2c", 0.5, 0, 0.5]], "relaxed_in": "r²SCAN", "before_relaxation": {"source": "a calculated one from the Alexandria database", "space_group": "Cmmm", "cell": {"a": 4.691, "b": 13.7, "c": 3.282}, "sites": [["Nb", "2a", 0, 0, 0], ["Nb", "4i", 0, 0.3389, 0], ["Nb", "4j", 0, 0.1647, 0.5], ["V", "2c", 0.5, 0, 0.5]]}}, "values": {"formation_energy_eV_per_atom": 0.019, "energy_above_hull_meV_per_atom": 34, "cohesive_energy_eV_per_atom": 6.12, "band_gap_eV": 0.0, "states_at_fermi_level_per_eV_per_atom": 1.17, "unenhanced_sommerfeld_coefficient_mJ_per_K2_per_mol_of_atoms": 2.75, "density_g_per_cm3": 8.16, "volume_Å3_per_atom": 17.47, "magnetic_order": "antiferromagnetic", "kind_of_order_is_decided_in_this_method": true, "net_moment_μB_per_formula_unit": 0.0, "dimensions_of_bonding": 3, "is_polar": false, "nearest_neighbours_Å": {"Nb–Nb": 2.81, "Nb–V": 2.81}, "neighbours": {"Nb1": "10 Nb (4 at 2.81, 4 at 3.24 and 2 at 3.27 Å) and 4 V at 2.82 Å", "Nb2": "2 V at 2.81 Å and 12 Nb at 2.82 to 3.33 Å", "Nb3": "12 Nb (8 at 2.81 to 2.91 and 4 at 3.27 to 3.32 Å) and 2 V at 3.24 Å", "V": "12 Nb (4 at 2.81, 4 at 2.82 and 4 at 3.24 Å) and 2 V at 3.27 Å"}, "lowest_mixture_of_other_formulas": [{"formula": "Nb", "share_of_atoms": 0.75}, {"formula": "NbV2", "space_group": "P6_3/mmc", "share_of_atoms": 0.25, "formation_energy_eV_per_atom": -0.063, "structure_is_by_analogy": true}], "energy_above_that_mixture_meV_per_atom": 34}, "notes_on_the_results": {"notes": ["Another structure of this formula, one from Alexandria in space group C2/m, lies 2 meV per atom above the crystal, which counts as a tie, and has nearly the same volume."]}, "run_times": {"relaxation_and_ground_state": ["The learned potential PET-OMat, first guess at the structure, which DFT may not use (6 atoms): 8 s on 4 vCPUs (AMD EPYC).", "r²SCAN single point, 9 runs: from 9 s (6 atoms, 320 k-points, light settings) to 52 s (12 atoms, 160 k-points, spin-polarised, light settings) on 4 vCPUs (Intel Xeon), summing to 4.0 min.", "r²SCAN single point, 6 runs (spin-polarised): from 9 s (12 atoms, 168 k-points, light settings) to 44 s (12 atoms, 480 k-points) on 16 vCPUs, summing to 2.1 min.", "r²SCAN relaxation, 3 runs (spin-polarised): from 11 s (6 atoms, 384 k-points, 8 steps) to 22 s (12 atoms, 192 k-points, 6 steps) on 16 vCPUs (AMD EPYC), summing to 46 s.", "r²SCAN single point with band energies (12 atoms, 480 k-points, bands at 175 k-points, spin-polarised): 30 s on 16 vCPUs (AMD EPYC).", "Together these used 70 vCPU-minutes."]}}